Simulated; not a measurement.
{"material": "amorphous SiO₂/largely crystalline HfO₂ with an oxide layer of 50% Be and 50% Nb", "family": "dipole layers between amorphous silica and largely crystalline hafnia", "design": {"dopant": "Nb", "codopant": "Be", "share": 50}, "added_cations_1e14_per_cm2": {"Be": 3.63, "Nb": 3.63}, "method": "Learned potentials made this structure. NEP89 quenched the two films, and PET-MAD relaxed them, and then, with every mass set to 25 u, melted the middle of the stack at 5000 K, held it at 3200 K for 4.5 ps, cooled it to 1400 K in 9 ps and then to 100 K, and relaxed it. r²SCAN at 500 eV (PAW, Γ point, dipole correction) then relaxed it for up to 12 steps, towards 0.12 eV/Å. Atoms tagged 0 stayed where the potentials put them, and those tagged 2 moved as one body. The undoped stacks' and crystalline oxides' values were calculated beforehand in the DFT code, with the same PAW files. A threshold shift is the vacuum step of a blank, which is the same stack with a layer of HfO₂, less this stack's.", "check_against_measurements": "This method missed its check: for six elements, differences between mean shifts were 0.32 V off, where 0.25 was allowed and predicting no change gives 0.44. That supports a large change's direction, and not its size. The other quantities are unchecked. No measured shift was compared for Be. No measured shift was compared for Nb.", "limits": "There is no silicon channel, gate metal or fixed charge, and the layer was put at the interface by hand. The potentials have no explicit long-range electrostatics. PET-MAD's energies favour large dipoles more than r²SCAN's do, so it probably exaggerates differences between layers. The slab's free faces can set its gap. The melt's height is fixed by an assumed volume for each oxide, which the added thickness mostly repeats.", "note": "This is one small glass. Its step scatters from glass to glass by 0.6 to 1.2 V, depending on the layer, so only the mean of many is a prediction. A state's shares are as the DFT code divides it among the atoms, and another division would give other shares.", "zero_of_the_shifts": "The blank only adds HfO₂ to HfO₂, which should shift nothing, yet its vacuum step lies 0.26 ± 0.05 V from that of the stack with no layer, for an unknown cause. So the zero of these shifts is unsure by about that much, and those from the blank were mostly more negative than the measured ones. This layer's mean shift is negative from the blank and positive from the stack with no layer, so the calculation doesn't show which way it moves a threshold.", "threshold_shift_of_all_cells_V": {"mean": -0.103, "standard_error": 0.074, "cells": 126, "mean_from_the_stack_with_no_layer": 0.166}, "r2SCAN": {"vacuum_step_hafnia_less_silica_eV": -1.574, "slab_gap_eV": 3.875, "highest_filled_state_shares": {"Si": 0.02, "O": 0.95, "Hf": 0.02, "Be": 0.0, "Nb": 0.0}, "lowest_empty_state_shares": {"Si": 0.0, "O": 0.34, "Hf": 0.07, "Be": 0.01, "Nb": 0.58}, "threshold_shift_V": 0.723, "largest_force_left_eV_per_angstrom": 0.083, "dopants": {"Be": {"effective_coordination_number": 3.15, "oxygen_bond_angstrom": 1.564, "share_of_its_oxygens_on_Si": 0.45, "share_of_its_oxygens_on_Hf": 0.36}, "Nb": {"effective_coordination_number": 4.84, "oxygen_bond_angstrom": 1.92, "share_of_its_oxygens_on_Si": 0.2, "share_of_its_oxygens_on_Hf": 0.6}}, "Si_O_Si_bridges": 42, "oxygens_on_one_Si": 12, "O_O_bonds": 0}, "structure_from_the_learned_potentials": {"cell_angstrom": [10.5, 10.5, 29.0], "elements": "Si O Si O O O O O O Si O O O O Si Si O Si O Si O O O O Si O Si Si O O Si O O Si Si Si O O O Si O Si O O O Si Si Si Si O O O O O O O O O O O Si Si O O Si O O Si O O O O O O O Hf Hf O O Hf O O O Hf O O Hf O Hf O O Hf O Hf O O Hf Hf O O Hf O O Hf O O O O Hf Hf Hf O O O O O Hf O Hf O O O O O O O O Hf Hf O O O Hf Hf Hf O O O O O O Hf Hf O O O Be O Nb Nb O O O Nb O Be O O O Be Nb Be O O O O", "tags": "0001010000110101000111100111100111110110010100100001100100011101111000111121211111212121212121111122121121212222111221222221121112212212122212221111111111111111111111", "positions_angstrom": [[9.522, 5.212, 6.581], [1.116, 10.161, 7.791], [8.882, 2.516, 6.574], [10.06, 2.569, 14.752], [2.77, 6.05, 5.748], [8.411, 2.322, 12.823], [8.828, 3.955, 5.797], [6.67, 3.954, 9.147], [2.35, 8.626, 5.866], [1.227, 9.735, 6.202], [6.77, 6.039, 11.628], [7.283, 6.695, 14.26], [7.623, 1.512, 6.307], [4.191, 8.38, 10.124], [9.323, 7.994, 6.52], [3.379, 4.439, 9.364], [2.025, 3.406, 5.486], [4.542, 7.228, 9.031], [2.175, 1.933, 7.537], [9.575, 3.331, 13.358], [8.569, 1.501, 10.388], [0.217, 1.356, 9.262], [9.272, 6.673, 12.336], [5.944, 7.46, 8.213], [6.15, 8.318, 6.833], [5.438, 0.727, 13.726], [8.291, 6.106, 11.079], [9.777, 8.058, 9.607], [2.719, 0.269, 9.738], [8.635, 5.38, 7.948], [1.447, 2.0, 6.079], [5.56, 8.667, 12.937], [6.29, 2.322, 11.117], [5.729, 10.239, 12.518], [6.751, 4.26, 16.293], [1.681, 4.271, 12.029], [1.71, 0.561, 5.358], [4.255, 3.108, 9.625], [4.788, 0.072, 11.257], [3.375, 7.465, 6.317], [9.518, 6.581, 5.738], [7.624, 1.562, 11.661], [7.717, 8.217, 6.413], [4.307, 5.759, 9.678], [3.365, 7.484, 7.942], [2.111, 4.739, 6.462], [0.399, 7.093, 12.157], [8.258, 4.146, 8.924], [6.875, 0.624, 7.473], [3.033, 4.495, 7.758], [9.944, 7.774, 8.027], [7.269, 0.036, 12.088], [2.808, 3.796, 13.067], [5.924, 9.937, 6.925], [8.842, 2.826, 8.172], [9.738, 9.602, 10.027], [4.935, 7.755, 5.861], [0.576, 4.932, 6.96], [10.242, 9.147, 5.832], [0.464, 7.469, 10.572], [9.3, 0.507, 9.382], [5.793, 2.667, 9.608], [5.98, 1.523, 8.465], [8.97, 4.709, 13.776], [3.492, 9.732, 10.773], [8.393, 7.32, 10.03], [8.775, 4.697, 10.404], [1.67, 0.915, 8.689], [10.326, 1.927, 6.202], [8.086, 10.448, 8.318], [2.147, 4.298, 10.436], [2.63, 9.344, 12.053], [7.884, 0.44, 15.73], [9.701, 9.265, 16.885], [1.38, 4.66, 23.637], [5.715, 1.361, 15.516], [8.386, 6.105, 22.107], [4.183, 2.572, 15.482], [8.45, 6.362, 20.058], [10.233, 7.722, 19.503], [8.331, 0.96, 19.775], [9.709, 1.346, 17.589], [6.629, 2.269, 21.631], [10.036, 2.308, 19.425], [1.374, 2.216, 23.574], [8.498, 8.814, 19.417], [3.129, 3.512, 23.213], [1.326, 6.312, 19.811], [6.63, 3.519, 23.217], [8.126, 5.154, 16.428], [4.884, 9.91, 23.634], [3.226, 2.361, 19.498], [10.127, 7.512, 21.616], [2.994, 7.832, 19.428], [6.499, 9.083, 17.942], [1.278, 8.89, 19.574], [8.168, 10.227, 17.988], [3.561, 4.298, 14.844], [6.634, 10.239, 21.82], [8.386, 9.917, 23.631], [6.603, 2.349, 19.483], [3.134, 4.983, 21.822], [3.281, 6.411, 17.993], [6.592, 7.754, 19.529], [10.13, 10.238, 21.81], [10.402, 4.01, 18.41], [3.128, 2.262, 21.626], [9.797, 6.417, 17.814], [4.884, 0.853, 22.111], [10.133, 8.766, 23.2], [1.381, 0.85, 22.099], [10.122, 2.266, 21.62], [8.331, 3.48, 19.871], [2.809, 4.012, 18.475], [1.352, 1.589, 19.911], [8.382, 2.224, 23.583], [4.884, 6.101, 22.11], [2.015, 4.823, 15.915], [3.135, 8.764, 23.204], [6.644, 7.517, 21.625], [3.137, 7.51, 21.621], [3.135, 10.235, 21.813], [4.878, 4.662, 23.642], [3.324, 9.014, 17.687], [4.774, 8.915, 19.718], [1.383, 7.469, 23.569], [4.972, 1.028, 19.99], [1.462, 5.389, 17.724], [8.421, 5.012, 18.579], [8.393, 7.473, 23.582], [6.632, 4.989, 21.828], [5.26, 4.96, 16.294], [8.381, 0.857, 22.105], [1.382, 6.096, 22.103], [4.791, 5.142, 18.411], [4.876, 2.219, 23.587], [6.626, 6.216, 18.304], [4.888, 7.47, 23.58], [8.383, 4.667, 23.638], [10.132, 4.983, 21.817], [4.839, 6.405, 20.025], [6.638, 8.767, 23.21], [10.129, 3.513, 23.209], [1.384, 9.91, 23.624], [6.898, 3.034, 15.315], [9.669, 6.987, 15.114], [8.818, 6.202, 13.938], [2.405, 8.98, 14.971], [5.908, 6.828, 13.145], [4.751, 10.245, 18.225], [4.978, 3.576, 19.704], [6.785, 3.731, 17.889], [4.518, 5.873, 13.814], [0.432, 8.424, 15.558], [0.718, 8.164, 13.336], [2.101, 8.986, 13.405], [0.319, 3.402, 12.294], [4.743, 10.167, 16.182], [6.402, 1.09, 17.81], [9.154, 6.296, 16.371], [9.632, 1.02, 15.68], [3.419, 9.314, 16.112], [3.505, 1.155, 17.992], [1.326, 5.821, 12.406], [0.239, 10.359, 14.828], [1.251, 7.436, 16.806]]}, "structure_after_r2SCAN": {"cell_angstrom": [10.5, 10.5, 29.0], "elements": "Si O Si O O O O O O Si O O O O Si Si O Si O Si O O O O Si O Si Si O O Si O O Si Si Si O O O Si O Si O O O Si Si Si Si O O O O O O O O O O O Si Si O O Si O O Si O O O O O O O Hf Hf O O Hf O O O Hf O O Hf O Hf O O Hf O Hf O O Hf Hf O O Hf O O Hf O O O O Hf Hf Hf O O O O O Hf O Hf O O O O O O O O Hf Hf O O O Hf Hf Hf O O O O O O Hf Hf O O O Be O Nb Nb O O O Nb O Be O O O Be Nb Be O O O O", "tags": "0001010000110101000111100111100111110110010100100001100100011101111000111121211111212121212121111122121121212222111221222221121112212212122212221111111111111111111111", "positions_angstrom": [[9.522, 5.212, 6.581], [1.116, 10.161, 7.791], [8.882, 2.516, 6.574], [10.059, 2.524, 14.706], [2.77, 6.05, 5.748], [8.417, 2.187, 12.824], [8.828, 3.955, 5.797], [6.67, 3.954, 9.147], [2.35, 8.626, 5.866], [1.227, 9.735, 6.202], [6.732, 5.979, 11.537], [7.221, 6.588, 14.177], [7.623, 1.512, 6.307], [4.168, 8.36, 10.124], [9.323, 7.994, 6.52], [3.378, 4.433, 9.353], [2.025, 3.406, 5.486], [4.542, 7.228, 9.031], [2.175, 1.933, 7.537], [9.556, 3.252, 13.302], [8.564, 1.506, 10.359], [0.217, 1.349, 9.262], [9.234, 6.629, 12.293], [5.944, 7.46, 8.213], [6.15, 8.318, 6.833], [5.455, 0.626, 13.644], [8.262, 6.087, 11.031], [9.757, 8.052, 9.599], [2.72, 0.271, 9.73], [8.635, 5.38, 7.948], [1.447, 2.0, 6.079], [5.556, 8.585, 12.838], [6.292, 2.302, 11.117], [5.746, 10.152, 12.43], [6.687, 4.139, 16.154], [1.636, 4.197, 11.952], [1.71, 0.561, 5.358], [4.26, 3.11, 9.631], [4.806, 0.04, 11.187], [3.375, 7.465, 6.317], [9.518, 6.581, 5.738], [7.613, 1.503, 11.627], [7.717, 8.217, 6.413], [4.296, 5.758, 9.676], [3.365, 7.484, 7.942], [2.111, 4.739, 6.462], [0.364, 7.015, 12.106], [8.258, 4.146, 8.924], [6.875, 0.624, 7.473], [3.033, 4.495, 7.758], [9.944, 7.774, 8.027], [7.28, -0.043, 11.991], [2.776, 3.688, 12.954], [5.924, 9.937, 6.925], [8.842, 2.826, 8.172], [9.734, 9.593, 10.032], [4.935, 7.755, 5.861], [0.576, 4.932, 6.96], [10.242, 9.147, 5.832], [0.442, 7.418, 10.534], [9.303, 0.496, 9.376], [5.795, 2.665, 9.609], [5.98, 1.523, 8.465], [8.915, 4.627, 13.671], [3.481, 9.723, 10.754], [8.364, 7.323, 10.011], [8.794, 4.685, 10.39], [1.67, 0.915, 8.689], [10.326, 1.927, 6.202], [8.086, 10.448, 8.318], [2.107, 4.266, 10.37], [2.623, 9.349, 12.038], [7.814, 0.295, 15.618], [9.626, 9.116, 16.816], [1.271, 4.513, 23.483], [5.649, 1.242, 15.443], [8.276, 5.958, 21.953], [4.123, 2.459, 15.366], [8.342, 6.224, 19.906], [10.139, 7.6, 19.348], [8.226, 0.824, 19.634], [9.61, 1.214, 17.464], [6.519, 2.123, 21.477], [9.932, 2.174, 19.288], [1.264, 2.07, 23.42], [8.399, 8.677, 19.292], [3.02, 3.366, 23.059], [1.227, 6.179, 19.663], [6.521, 3.372, 23.064], [8.048, 5.045, 16.294], [4.774, 9.764, 23.48], [3.112, 2.21, 19.332], [10.018, 7.365, 21.462], [2.892, 7.683, 19.288], [6.406, 8.956, 17.823], [1.191, 8.752, 19.455], [8.089, 10.087, 17.853], [3.511, 4.189, 14.729], [6.524, 10.092, 21.666], [8.277, 9.77, 23.477], [6.511, 2.218, 19.334], [3.024, 4.836, 21.668], [3.193, 6.266, 17.851], [6.502, 7.607, 19.383], [10.021, 10.092, 21.656], [10.308, 3.872, 18.293], [3.019, 2.115, 21.472], [9.711, 6.275, 17.683], [4.774, 0.707, 21.957], [10.024, 8.619, 23.046], [1.272, 0.704, 21.945], [10.013, 2.119, 21.466], [8.228, 3.346, 19.742], [2.706, 3.867, 18.334], [1.245, 1.446, 19.761], [8.272, 2.077, 23.429], [4.774, 5.955, 21.956], [1.945, 4.701, 15.779], [3.026, 8.618, 23.05], [6.534, 7.371, 21.471], [3.028, 7.364, 21.467], [3.026, 10.088, 21.659], [4.768, 4.516, 23.488], [3.238, 8.888, 17.575], [4.678, 8.771, 19.603], [1.274, 7.322, 23.415], [4.875, 0.874, 19.836], [1.374, 5.24, 17.585], [8.336, 4.87, 18.442], [8.284, 7.327, 23.428], [6.523, 4.843, 21.674], [5.193, 4.829, 16.152], [8.272, 0.711, 21.951], [1.273, 5.95, 21.949], [4.693, 4.999, 18.266], [4.767, 2.073, 23.433], [6.526, 6.08, 18.158], [4.779, 7.323, 23.426], [8.273, 4.521, 23.484], [10.023, 4.837, 21.663], [4.737, 6.252, 19.876], [6.529, 8.62, 23.056], [10.02, 3.367, 23.055], [1.275, 9.764, 23.47], [6.855, 2.902, 15.196], [9.617, 6.882, 15.016], [8.76, 6.117, 13.855], [2.326, 8.904, 14.908], [5.856, 6.738, 13.054], [4.674, 10.101, 18.12], [4.879, 3.419, 19.533], [6.719, 3.594, 17.742], [4.459, 5.778, 13.7], [0.374, 8.319, 15.484], [0.688, 8.093, 13.265], [2.038, 8.95, 13.349], [0.279, 3.323, 12.215], [4.675, 10.035, 16.068], [6.311, 0.961, 17.668], [9.079, 6.18, 16.253], [9.542, 0.946, 15.553], [3.345, 9.222, 16.022], [3.41, 1.015, 17.835], [1.282, 5.739, 12.361], [0.152, 10.253, 14.762], [1.172, 7.33, 16.746]]}, "run_times": ["melt and quench of 2 cells with the learned potential PET-MAD, 64 runs (166 atoms): 3,505 to 8,430 s each on 4 vCPUs (AMD EPYC).", "r²SCAN relaxation, 128 runs (166 atoms): 115 to 928 s each on 16 vCPUs (AMD EPYC, Intel Xeon).", "HSE06 single point, 4 runs (166 atoms): 408 to 660 s each on 16 vCPUs (AMD EPYC, Intel Xeon)."]}